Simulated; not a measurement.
{"formula": "Ni2PtCu", "space_group": "Cmmm", "property": "orbital make-up of the electronic states", "method": {"name": "r²SCAN, with Löwdin's projections of the states", "program": "our DFT code", "known_error": "In our tests on 61 crystals, our DFT code and VASP agreed within 0.05 eV on a centre and 1 point on a share nine times in ten, but another choice of orbitals often changes a share by 10 to 60% of itself, and typically moves a centre by 0.1 eV, or by 0.3 for an early metal's d and 0.7 for a metal's p."}, "notes": ["Our DFT code projects the states on free atoms' orbitals, made orthogonal by Löwdin's method, and our own script averages over energy, so counts and shares are approximate.", "A shell's centre is the mean energy of the middle 80% of its filled states, over all its element's atoms, and its marks are the means around their 10% and 90% points. Its count includes its share of the bonds, so a formally empty shell has one too.", "Energies are from the Fermi level, and states are counted down to −12 eV. A shell may have gaps between its marks, so its centre is a mean and needn't be a level. Weight in a distant band can pull a mark far out, and the centre too.", "Densities of states are of both spins, and are converged to about 5%, except beside narrow peaks and in dips. Those at the Fermi level are averaged over about 0.1 eV, so beside a steep edge they take in its tail.", "The rest of the states lies in shells that aren't named, such as most elements' outer s, or in no orbital, as between the atoms. Most metals' empty p shells aren't projected on, so their neighbours' counts and shares take in part of that weight.", "These states are calculated without spin–orbit coupling, which would split Pt 5d.", "The remaining notes are on the crystal's structure and ground state.", "r²SCAN can give a metal moments that are too large, or that the real one lacks, and can choose the wrong order."], "values": {"filled_shells": {"Ni 3d": {"electrons_per_atom": 8.8, "centre_eV": -1.8, "lower_mark_eV": -4.0, "upper_mark_eV": -0.5}, "Pt 5d": {"electrons_per_atom": 9.0, "centre_eV": -3.98, "lower_mark_eV": -6.0, "upper_mark_eV": -1.0}, "Cu 3d": {"electrons_per_atom": 9.8, "centre_eV": -2.65, "lower_mark_eV": -4.2, "upper_mark_eV": -1.1}}, "states_at_the_fermi_level_per_eV_per_atom": 0.85, "mean_states_per_eV_per_atom_in_ranges_from_the_fermi_level": {"−1.5 to 0 eV": 1.9, "−0.3 to 0 eV": 0.98, "0 to 0.3 eV": 0.73, "0 to 1.5 eV": 0.5}, "shares_at_the_fermi_level_percent": {"Ni 3d": 66, "Pt 5d": 16, "Cu 3d": 7, "the rest": 11}, "states_at_the_fermi_level_per_eV_per_atom_of_its_element": {"Ni 3d": 1.13, "Pt 5d": 0.54, "Cu 3d": 0.24}}, "structure": {"cell": {"a": 5.139, "b": 7.194, "c": 2.627}, "sites": [["Ni", "4e", 0.25, 0.25, 0], ["Pt", "2c", 0.5, 0, 0.5], ["Cu", "2d", 0, 0, 0.5]], "relaxed_in": "r²SCAN", "starting_structure": "a calculated one from the Alexandria database"}, "ground_state": {"method": "r²SCAN", "program": "our DFT code", "energy_above_hull_meV_per_atom": 54, "magnetic_order": "ferromagnetic"}, "notes_on_the_results": {"notes": ["Within 1.5 eV of the Fermi level the density of states, per eV and atom and averaged over about 0.1 eV, is highest (2.88) at −0.90 eV. Within 1.5 eV of the Fermi level it is lowest (0.29) at the upper end of that range."]}, "run_times": {"this_property": ["Our DFT code, r²SCAN single point with density of states (4 atoms, 1,053 k-points, 6,400-point k-mesh for the density of states, spin-polarised): 46 s on 16 vCPUs (Intel Xeon)."]}}